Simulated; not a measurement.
{"formula": "Ca4AuAl", "space_group": "P2_1/m", "property": "plasma frequency and Fermi velocity", "method": {"name": "r²SCAN", "program": "Our DFT code and BoltzTraP2 26.3.1", "known_error": "In our tests on 28 metals, its plasma frequencies missed the measured ones by 13% in the median and were mostly too high, most of all in the magnets Fe and FeSn, at 1.7 and 2.6 times the measured."}, "notes": ["BoltzTraP2 interpolated the bands from 3363 irreducible k-points. The sums over the Fermi surface are at 300 K, without spin–orbit coupling. The plasma frequency is Drude's, unscreened. All electrons are taken to have one mean free path λ, which isn't calculated. Correlations that make electrons heavier are left out."], "values": {"plasma_frequency_eV": 2.28, "rms_fermi_velocity_1e5_m_per_s": 2.97, "resistivity_times_mean_free_path_1e-16_ohm_m2": 30.9, "lowest_plasma_frequency_eV": 2.02, "highest_plasma_frequency_eV": 2.56, "resistivity_times_mean_free_path_along_best_axis_1e-16_ohm_m2": 25.5, "resistivity_times_mean_free_path_along_worst_axis_1e-16_ohm_m2": 39.7}, "structure": {"cell": {"a": 5.693, "b": 7.37, "c": 8.748, "beta": 100.66}, "sites": [["Ca", "2e", 0.1495, 0.25, 0.0677], ["Ca", "2e", 0.7812, 0.25, 0.6259], ["Ca", "4f", 0.3213, 0.5135, 0.7396], ["Au", "2e", 0.6305, 0.25, 0.9568], ["Al", "2e", 0.2287, 0.25, 0.4279]], "relaxed_in": "r²SCAN", "starting_structure": "a calculated one from the Alexandria database"}, "ground_state": {"method": "r²SCAN", "program": "our DFT code", "energy_above_hull_meV_per_atom": 75, "magnetic_order": "none"}, "repeats": [{"of": "a sum over the Fermi surface", "report": ["Fermi surface at 300 K, on the structure that our DFT code relaxed, by BoltzTraP2 on VASP's bands in r²SCAN without spin–orbit coupling.", "The plasma frequency is 2.58 eV along b, 2.26 normal to the ab plane and 2.03 along a, with a root mean square of 2.30. The root-mean-square velocity is 2.99 × 10⁵ m/s. On its own k-mesh and at 300 K, this sum has 0.68 states per eV and atom at the Fermi level.", "With one mean free path for all electrons, the resistivity times that path is 25.3 × 10⁻¹⁶ Ω m² along b, 30.2 at 3° from the normal to the ab plane and 39.5 at 3° from a, with a harmonic mean of 30.7.", "Each run chooses its own uniform k-mesh, which here has 34,960 points, so part of any difference from another run may be the mesh's."], "run_times": {"this_calculation": ["BoltzTraP2, band interpolation and Boltzmann transport, 4 runs (12 atoms, 7 bands): from 2 s (442 irreducible k-points) to 6 s (1,208 irreducible k-points) on 4 vCPUs, summing to 15 s.", "BoltzTraP2, band interpolation and Boltzmann transport, 2 runs (12 atoms, 7 bands): 25 s (3,363 irreducible k-points) and 3.7 min (9,220 irreducible k-points) on 32 vCPUs."]}}], "notes_on_the_results": {"notes": ["The plasma frequency is 2.56 eV along b, 2.23 normal to the ab plane and 2.02 along a, with a root mean square of 2.28. On their own k-mesh, these sums have 0.68 states per eV and atom at the Fermi level.", "The resistivity times λ is 25.5 × 10⁻¹⁶ Ω m² along b, 30.6 at 4° from the normal to the ab plane and 39.7 at 4° from a, with a harmonic mean of 30.9."]}, "run_times": {"this_property": ["Our DFT code, r²SCAN single point with band energies, 11 runs (12 atoms, 126 k-points): from 10 s (bands at 66 k-points) to 73 s (bands at 1,121 k-points) on 16 vCPUs, summing to 5.5 min.", "BoltzTraP2, band interpolation and Boltzmann transport, 4 runs (12 atoms, 7 bands): from 3 s (66 irreducible k-points) to 10 s (1,208 irreducible k-points) on 4 vCPUs (AMD EPYC), summing to 22 s.", "BoltzTraP2, band interpolation and Boltzmann transport (12 atoms, 7 bands, 3,363 irreducible k-points): 25 s on 32 vCPUs (AMD EPYC).", "Together these used 1.7 vCPU-hours."]}}